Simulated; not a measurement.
{"formula": "NaBH4", "space_group": "P4_2/nmc", "property": "relaxed structure and ground state", "method": {"name": "r²SCAN", "program": "VASP 6.6.1", "in_general": "The crystal is relaxed with density functional theory in VASP, a plane-wave PAW code, using r²SCAN, a meta-GGA functional, with spin. DFT starts from a learned potential's guess (PET-MAD or PET-OMat) where that lies near the starting structure, and from the starting structure too where the guess goes far. A few collinear magnetic orders are tried wherever a moment survives, and the relaxation keeps the starting symmetry unless such an order lowers it. All this is at 0 K, for perfectly ordered crystals, without zero-point energy, spin–orbit coupling, a Hubbard U or long-range dispersion forces. VASP gives the energies, forces and stresses, and our own optimiser moves the atoms and the cell, with the stress corrected for the finite cutoff.", "caveats": ["At room temperature it is cubic, with its BH₄ ions oriented at random. This is the ordered tetragonal form that it takes when cold."]}, "structure": {"origin_choice": 2, "cell": {"a": 4.283, "c": 5.791}, "sites": [["Na", "2a", 0.75, 0.25, 0.75], ["B", "2b", 0.75, 0.25, 0.25], ["H", "8g", 0.25, 0.517, 0.6293]], "relaxed_in": "r²SCAN", "starting_structure": "a calculated one from the Materials Project", "before_relaxation": {"space_group": "P4_2/nmc", "origin_choice": 2, "cell": {"a": 4.276, "c": 5.799}, "sites": [["Na", "2a", 0.75, 0.25, 0.75], ["B", "2b", 0.75, 0.25, 0.25], ["H", "8g", 0.25, 0.5168, 0.6293]]}}, "values": {"volume_Å3_per_atom": 8.85, "density_g_per_cm3": 1.18, "formation_energy_eV_per_atom": -0.387, "cohesive_energy_eV_per_atom": 3.15, "band_gap_eV": 6.82, "least_direct_gap_eV": 6.86, "magnetic_order": "none"}, "notes_on_the_results": {"notes": ["Relaxed NaBH₄: space group P4_2/nmc, 12 atoms in the primitive cell, 8.85 Å³ per atom, 1.18 g/cm³", "Neighbours: Na has 12 H (4 at 2.41 and 8 at 2.53 Å). B has 4 H at 1.22 Å. H has 1 B at 1.22 Å and 3 Na (1 at 2.41 and 2 at 2.53 Å).", "Formation energy: −0.387 eV per atom, from bcc Na (space group Im-3m), α-rhombohedral B (space group R-3m) and H₂ molecules.", "Magnetism: no moments survive from a start with parallel spins.", "Band gap (r²SCAN): 6.82 eV, indirect, from Γ to a point near k = (0, 0, 0.2). At their nearest, the two edges' k-points lie 0.22 Å⁻¹ apart. The least direct gap is 6.86 eV, at a point near k = (0, 0, 0.16). Here k is in the reciprocal axes of the conventional cell."]}, "run_times": {"this_calculation": ["VASP, r²SCAN single point (12 atoms, 54 k-points, spin-polarised, light settings): 37 s on 4 vCPUs (Intel Xeon).", "The learned potential PET-OMat, finite-difference Hessian to precondition DFT's relaxation, 2 runs (12 atoms): 12 s each on 4 vCPUs (AMD EPYC).", "VASP, r²SCAN relaxation, 2 runs (12 atoms, 3 steps): 1.7 min (54 k-points) and 2.9 min (245 k-points) on 4 vCPUs (Intel Xeon).", "VASP, r²SCAN single point with band energies (12 atoms, 96 k-points, bands at 95 k-points): 85 s on 4 vCPUs (Intel Xeon).", "Together these used 28 vCPU-minutes."]}}